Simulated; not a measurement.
{"formula": "Ta", "space_group": "Im-3m", "property": "relaxed structure and ground state", "method": {"name": "B3LYP", "program": "dft", "in_general": "The crystal is relaxed with density functional theory in a plane-wave PAW code, using B3LYP, a hybrid functional that was fitted to molecules, with a fifth of exact exchange, with spin. DFT starts from a learned potential's guess (PET-MAD or PET-OMat) where that lies near the starting structure, and from the starting structure too where the guess goes far. A few collinear magnetic orders are tried wherever a moment survives, and the relaxation keeps the starting symmetry unless such an order lowers it. All this is at 0 K, for perfectly ordered crystals, without zero-point energy, spin–orbit coupling, a Hubbard U or long-range dispersion forces. Here r²SCAN relaxes each crystal first and searches its magnetic orders. B3LYP then relaxes it again on a coarser k-mesh, and its energy is corrected to the usual mesh by the change that r²SCAN shows between the two. In HSE06, where we tested it, that leaves an error of about 2 meV per atom in an insulator, and up to 20 in a metal. Where both functionals give a crystal no moments and a gap of over 0.15 eV, and r²SCAN shows that the coarser mesh displaces its structure, that is corrected in the same way."}, "notes": ["B3LYP began from r²SCAN's result, and ran on a coarser k-mesh. Its energy is corrected to the usual mesh by the change that r²SCAN shows between the two, which in a metal leaves it uncertain by 5 to 20 meV per atom."], "values": {"volume_Å3_per_atom": 18.48, "density_g_per_cm3": 16.26, "formation_energy_eV_per_atom": 0.0, "band_gap_eV": 0.0, "magnetic_order": "none"}, "structure": {"cell": {"a": 3.331}, "sites": [["Ta", "2a", 0, 0, 0]], "relaxed_in": "B3LYP", "starting_structure": "a measured one from the Crystallography Open Database", "before_relaxation": {"space_group": "Im-3m", "cell": {"a": 3.303}, "sites": [["Ta", "2a", 0, 0, 0]]}}, "measured": ["Measured at an unlisted temperature: a = 3.303 Å (Mueller, Scripta Metallurgica, 1977; COD 1541266). The relaxed volume is 2.6% larger."], "notes_on_the_results": {"notes": ["Relaxed Ta: space group Im-3m, 1 atom in the primitive cell, 18.48 Å³ per atom, 16.26 g/cm³", "Neighbours: Ta has 14 Ta (8 at 2.88 and 6 at 3.33 Å).", "Formation energy: 0.000 eV per atom, from bcc Ta (space group Im-3m).", "Magnetism: no moments. No lower state with moments came from a search in r²SCAN, or from a start with high spins in B3LYP.", "r²SCAN had relaxed the crystal to 18.05 Å³ per atom.", "Band gap (B3LYP): none, so it is a metal."]}, "run_times": {"this_calculation": ["r²SCAN single point, 9 runs: from 1 s (1 atom, 15×15×15 k-mesh, light settings) to 10 s (2 atoms, 2,048 k-points, spin-polarised, light settings) on 4 vCPUs (Intel Xeon), summing to 24 s.", "r²SCAN relaxation, 2 runs (1 atom, 4 steps): 5 s (17×17×17 k-mesh) and 7 s (23×23×23 k-mesh) on 4 vCPUs (Intel Xeon).", "B3LYP single point, 3 runs (1 atom, 14×14×14 k-mesh): from 19 s to 70 s (spin-polarised) on 16 vCPUs, summing to 2.2 min.", "B3LYP relaxation (1 atom, 14×14×14 k-mesh, 5 steps): 2.4 min on 16 vCPUs (AMD EPYC).", "Together these used 76 vCPU-minutes."]}}